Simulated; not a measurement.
{"material": "amorphous Be₀.₈Sr₀.₂O₁ on 4H-SiC", "family": "amorphous insulators on GaN and silicon carbide", "design": {"channel": "4H-SiC", "host": "Be", "guest": "Sr", "share": 0.2, "nitrogen": 0}, "what": "one periodic stack of amorphous Be₀.₈Sr₀.₂O₁ and 4H-SiC(0001), with two interfaces", "formula": "Be52Sr13C120H24O77Si120", "method": "Quenched from the melt with the learned potential PET-MAD, and partly relaxed in r²SCAN with the channel's inner planes held. The barriers use this stack's line-up, HSE06 edges for the channel, and dielectric-dependent PBE0 edges for the vibrating glass. The channel is two mirrored halves, whose backs are capped with hydrogen and face each other across a gap.", "check_against_measurements": {"summary": "Barriers for holes were compared with 18 photoemission values from three groups, mostly of simple oxides on GaN. A change of insulator within one group's values was 0.63 eV off, against 1.03 eV for predicting no change, but among the metal oxides alone it was hardly better than predicting no change. Barriers for electrons failed the same check (1.6 eV off, no better than no change), and oxynitrides, the interface's own dipole and the other properties are unchecked.", "properties": {"barrier for holes": {"bar": "missed, with an error in a change of 0.63 eV, where 0.5 was allowed and predicting no change gives 1.03", "least_change_taken_as_resolved": "0.65 eV"}}, "failed": {"barrier for electrons": "an error in a change of 1.63 eV, against a bar of 0.50 and 1.60 for predicting no change"}}, "known_limit": "Against 12 measured cases on GaN and SiC, ten of this method's conduction edges were within about 0.8 eV, as often high as low. MgO's was about 3 eV too low, and that of an oxide of Al and Ti 1.5 eV too high. So a change in the barrier for electrons between insulators was no better than predicting none.", "caveats": ["By our own rule, a cell is partly crystallised if its cations' strongest Bragg peak is over half a perfect crystal's. Glassy ones have 0.15 to 0.4 of it, and some lie between.", "The hybrid's gaps of these glasses can miss those of real films by about 2 eV either way. Silica's is 9.9 eV against a measured 8.9 (Afanas'ev and Stesmans, 2000), and MgO's barriers on GaN are 2.3 eV for holes and 0.1 for electrons, against a measured 1.2 and 2.8 (Supardan and colleagues, 2019)."], "quench_ps": 13.8, "partly_crystallised": false, "strongest_bragg_peak_of_the_cations": 0.134, "barriers_ev": {"electrons": 1.266, "holes": 2.781}, "r2scan_gap_at_one_k_point_ev": 2.846, "largest_force_left_ev_angstrom": 0.094, "structure_from_learned_potential": {"lattice_angstrom": [[9.228, 5.328, 0.0], [-9.228, 5.328, 0.0], [0.0, 0.0, 45.183]], "sites_fractional": [["Si", 0.9959, 0.5008, 0.6075], ["Si", 0.1693, 0.8404, 0.6056], ["Si", 0.9982, 0.9984, 0.6059], ["Si", 0.1674, 0.3308, 0.6079], ["Si", 0.333, 0.6608, 0.6101], ["Si", 0.3379, 0.1682, 0.606], ["Si", 0.5002, 0.4961, 0.605], ["Si", 0.6703, 0.8363, 0.6085], ["Si", 0.4946, 0.9994, 0.6064], ["Si", 0.6675, 0.3362, 0.6059], ["Si", 0.8345, 0.6664, 0.6066], ["Si", 0.8309, 0.163, 0.606], ["C", 0.1684, 0.6671, 0.5951], ["C", 0.3341, 0.0028, 0.5907], ["C", 0.1682, 0.166, 0.5934], ["C", 0.3328, 0.4983, 0.5931], ["C", 0.4988, 0.8307, 0.5952], ["C", 0.5013, 0.3327, 0.5913], ["C", 0.6666, 0.6674, 0.5938], ["C", 0.8322, 0.9985, 0.5916], ["C", 0.6652, 0.1667, 0.5932], ["C", 0.8332, 0.5004, 0.5917], ["C", 0.9989, 0.8324, 0.5923], ["C", 0.0007, 0.3338, 0.5942], ["Si", 0.1674, 0.6665, 0.5518], ["Si", 0.3335, 0.0008, 0.5501], ["Si", 0.167, 0.1667, 0.5511], ["Si", 0.3329, 0.5, 0.5511], ["Si", 0.4995, 0.8322, 0.5519], ["Si", 0.5001, 0.333, 0.5501], ["Si", 0.6668, 0.6673, 0.5512], ["Si", 0.8327, 0.9993, 0.5506], ["Si", 0.6663, 0.1667, 0.551], ["Si", 0.8334, 0.5001, 0.5505], ["Si", 0.9996, 0.833, 0.5507], ["Si", 0.0003, 0.3335, 0.5515], ["C", 0.1667, 0.5, 0.537], ["C", 0.3333, 0.8333, 0.537], ["C", 0.1667, 1.0, 0.537], ["C", 0.3333, 0.3333, 0.537], ["C", 0.5, 0.6667, 0.537], ["C", 0.5, 0.1667, 0.537], ["C", 0.6667, 0.5, 0.537], ["C", 0.8333, 0.8333, 0.537], ["C", 0.6667, 1.0, 0.537], ["C", 0.8333, 0.3333, 0.537], ["C", 0.0, 0.6667, 0.537], ["C", 0.0, 0.1667, 0.537], ["Si", 0.1667, 0.5, 0.4951], ["Si", 0.3333, 0.8333, 0.4951], ["Si", 0.1667, 1.0, 0.4951], ["Si", 0.3333, 0.3333, 0.4951], ["Si", 0.5, 0.6667, 0.4951], ["Si", 0.5, 0.1667, 0.4951], ["Si", 0.6667, 0.5, 0.4951], ["Si", 0.8333, 0.8333, 0.4951], ["Si", 0.6667, 1.0, 0.4951], ["Si", 0.8333, 0.3333, 0.4951], ["Si", 0.0, 0.6667, 0.4951], ["Si", 0.0, 0.1667, 0.4951], ["C", 0.1667, 0.6667, 0.4811], ["C", 0.3333, 0.0, 0.4811], ["C", 0.1667, 0.1667, 0.4811], ["C", 0.3333, 0.5, 0.4811], ["C", 0.5, 0.8333, 0.4811], ["C", 0.5, 0.3333, 0.4811], ["C", 0.6667, 0.6667, 0.4811], ["C", 0.8333, 0.0, 0.4811], ["C", 0.6667, 0.1667, 0.4811], ["C", 0.8333, 0.5, 0.4811], ["C", 0.0, 0.8333, 0.4811], ["C", 0.0, 0.3333, 0.4811], ["Si", 0.1667, 0.6667, 0.4393], ["Si", 0.3333, 0.0, 0.4393], ["Si", 0.1667, 0.1667, 0.4393], ["Si", 0.3333, 0.5, 0.4393], ["Si", 0.5, 0.8333, 0.4393], ["Si", 0.5, 0.3333, 0.4393], ["Si", 0.6667, 0.6667, 0.4393], ["Si", 0.8333, 0.0, 0.4393], ["Si", 0.6667, 0.1667, 0.4393], ["Si", 0.8333, 0.5, 0.4393], ["Si", 0.0, 0.8333, 0.4393], ["Si", 0.0, 0.3333, 0.4393], ["C", 1.0, 0.5, 0.4255], ["C", 0.1667, 0.8333, 0.4255], ["C", 0.0, 0.0, 0.4255], ["C", 0.1667, 0.3333, 0.4255], ["C", 0.3333, 0.6667, 0.4255], ["C", 0.3333, 0.1667, 0.4255], ["C", 0.5, 0.5, 0.4255], ["C", 0.6667, 0.8333, 0.4255], ["C", 0.5, 1.0, 0.4255], ["C", 0.6667, 0.3333, 0.4255], ["C", 0.8333, 0.6667, 0.4255], ["C", 0.8333, 0.1667, 0.4255], ["Si", 1.0, 0.5, 0.3836], ["Si", 0.1667, 0.8333, 0.3836], ["Si", 0.0, 0.0, 0.3836], ["Si", 0.1667, 0.3333, 0.3836], ["Si", 0.3333, 0.6667, 0.3836], ["Si", 0.3333, 0.1667, 0.3836], ["Si", 0.5, 0.5, 0.3836], ["Si", 0.6667, 0.8333, 0.3836], ["Si", 0.5, 1.0, 0.3836], ["Si", 0.6667, 0.3333, 0.3836], ["Si", 0.8333, 0.6667, 0.3836], ["Si", 0.8333, 0.1667, 0.3836], ["C", 0.1667, 0.6667, 0.3697], ["C", 0.3333, 0.0, 0.3697], ["C", 0.1667, 0.1667, 0.3697], ["C", 0.3333, 0.5, 0.3697], ["C", 0.5, 0.8333, 0.3697], ["C", 0.5, 0.3333, 0.3697], ["C", 0.6667, 0.6667, 0.3697], ["C", 0.8333, 0.0, 0.3697], ["C", 0.6667, 0.1667, 0.3697], ["C", 0.8333, 0.5, 0.3697], ["C", 0.0, 0.8333, 0.3697], ["C", 0.0, 0.3333, 0.3697], ["H", 0.1667, 0.6667, 0.346], ["H", 0.3333, 0.0, 0.346], ["H", 0.1667, 0.1667, 0.346], ["H", 0.3333, 0.5, 0.346], ["H", 0.5, 0.8333, 0.346], ["H", 0.5, 0.3333, 0.346], ["H", 0.6667, 0.6667, 0.346], ["H", 0.8333, 0.0, 0.346], ["H", 0.6667, 0.1667, 0.346], ["H", 0.8333, 0.5, 0.346], ["H", 0.0, 0.8333, 0.346], ["H", 0.0, 0.3333, 0.346], ["Si", 0.9962, 0.5056, 0.9981], ["Si", 0.1665, 0.8356, 0.0026], ["Si", 0.0038, 0.001, 0.9984], ["Si", 0.1643, 0.3276, 0.9995], ["Si", 0.3307, 0.6659, 0.9997], ["Si", 0.3337, 0.163, 0.0019], ["Si", 0.4921, 0.4911, 0.9992], ["Si", 0.6598, 0.8408, 0.9986], ["Si", 0.4942, 0.999, 0.0019], ["Si", 0.6649, 0.3374, 0.0003], ["Si", 0.8331, 0.675, 0.9992], ["Si", 0.833, 0.1742, 0.9994], ["C", 0.1633, 0.6658, 0.0136], ["C", 0.3319, 0.9994, 0.0161], ["C", 0.166, 0.1643, 0.0145], ["C", 0.3299, 0.4971, 0.0131], ["C", 0.4958, 0.8335, 0.0148], ["C", 0.4992, 0.3321, 0.0149], ["C", 0.6601, 0.6678, 0.0111], ["C", 0.8348, 0.0042, 0.0116], ["C", 0.6648, 0.1687, 0.0136], ["C", 0.8313, 0.5044, 0.0134], ["C", 0.9989, 0.836, 0.0148], ["C", 0.0008, 0.3385, 0.0124], ["Si", 0.1656, 0.6658, 0.0556], ["Si", 0.3331, 0.9999, 0.0569], ["Si", 0.1661, 0.1658, 0.0559], ["Si", 0.3328, 0.4993, 0.0553], ["Si", 0.4994, 0.833, 0.056], ["Si", 0.5001, 0.3334, 0.0562], ["Si", 0.6652, 0.6668, 0.0546], ["Si", 0.834, 0.0009, 0.0548], ["Si", 0.6665, 0.1672, 0.0557], ["Si", 0.8333, 0.5011, 0.0554], ["Si", 0.9996, 0.8341, 0.056], ["Si", 0.0005, 0.3347, 0.0551], ["C", 0.1667, 0.5, 0.0695], ["C", 0.3333, 0.8333, 0.0695], ["C", 0.1667, 1.0, 0.0695], ["C", 0.3333, 0.3333, 0.0695], ["C", 0.5, 0.6667, 0.0695], ["C", 0.5, 0.1667, 0.0695], ["C", 0.6667, 0.5, 0.0695], ["C", 0.8333, 0.8333, 0.0695], ["C", 0.6667, 1.0, 0.0695], ["C", 0.8333, 0.3333, 0.0695], ["C", 0.0, 0.6667, 0.0695], ["C", 0.0, 0.1667, 0.0695], ["Si", 0.1667, 0.5, 0.1115], ["Si", 0.3333, 0.8333, 0.1115], ["Si", 0.1667, 1.0, 0.1115], ["Si", 0.3333, 0.3333, 0.1115], ["Si", 0.5, 0.6667, 0.1115], ["Si", 0.5, 0.1667, 0.1115], ["Si", 0.6667, 0.5, 0.1115], ["Si", 0.8333, 0.8333, 0.1115], ["Si", 0.6667, 1.0, 0.1115], ["Si", 0.8333, 0.3333, 0.1115], ["Si", 0.0, 0.6667, 0.1115], ["Si", 0.0, 0.1667, 0.1115], ["C", 0.1667, 0.6667, 0.1254], ["C", 0.3333, 0.0, 0.1254], ["C", 0.1667, 0.1667, 0.1254], ["C", 0.3333, 0.5, 0.1254], ["C", 0.5, 0.8333, 0.1254], ["C", 0.5, 0.3333, 0.1254], ["C", 0.6667, 0.6667, 0.1254], ["C", 0.8333, 0.0, 0.1254], ["C", 0.6667, 0.1667, 0.1254], ["C", 0.8333, 0.5, 0.1254], ["C", 0.0, 0.8333, 0.1254], ["C", 0.0, 0.3333, 0.1254], ["Si", 0.1667, 0.6667, 0.1672], ["Si", 0.3333, 0.0, 0.1672], ["Si", 0.1667, 0.1667, 0.1672], ["Si", 0.3333, 0.5, 0.1672], ["Si", 0.5, 0.8333, 0.1672], ["Si", 0.5, 0.3333, 0.1672], ["Si", 0.6667, 0.6667, 0.1672], ["Si", 0.8333, 0.0, 0.1672], ["Si", 0.6667, 0.1667, 0.1672], ["Si", 0.8333, 0.5, 0.1672], ["Si", 0.0, 0.8333, 0.1672], ["Si", 0.0, 0.3333, 0.1672], ["C", 1.0, 0.5, 0.181], ["C", 0.1667, 0.8333, 0.181], ["C", 0.0, 0.0, 0.181], ["C", 0.1667, 0.3333, 0.181], ["C", 0.3333, 0.6667, 0.181], ["C", 0.3333, 0.1667, 0.181], ["C", 0.5, 0.5, 0.181], ["C", 0.6667, 0.8333, 0.181], ["C", 0.5, 1.0, 0.181], ["C", 0.6667, 0.3333, 0.181], ["C", 0.8333, 0.6667, 0.181], ["C", 0.8333, 0.1667, 0.181], ["Si", 1.0, 0.5, 0.2229], ["Si", 0.1667, 0.8333, 0.2229], ["Si", 0.0, 0.0, 0.2229], ["Si", 0.1667, 0.3333, 0.2229], ["Si", 0.3333, 0.6667, 0.2229], ["Si", 0.3333, 0.1667, 0.2229], ["Si", 0.5, 0.5, 0.2229], ["Si", 0.6667, 0.8333, 0.2229], ["Si", 0.5, 1.0, 0.2229], ["Si", 0.6667, 0.3333, 0.2229], ["Si", 0.8333, 0.6667, 0.2229], ["Si", 0.8333, 0.1667, 0.2229], ["C", 0.1667, 0.6667, 0.2369], ["C", 0.3333, 0.0, 0.2369], ["C", 0.1667, 0.1667, 0.2369], ["C", 0.3333, 0.5, 0.2369], ["C", 0.5, 0.8333, 0.2369], ["C", 0.5, 0.3333, 0.2369], ["C", 0.6667, 0.6667, 0.2369], ["C", 0.8333, 0.0, 0.2369], ["C", 0.6667, 0.1667, 0.2369], ["C", 0.8333, 0.5, 0.2369], ["C", 0.0, 0.8333, 0.2369], ["C", 0.0, 0.3333, 0.2369], ["H", 0.1667, 0.6667, 0.2605], ["H", 0.3333, 0.0, 0.2605], ["H", 0.1667, 0.1667, 0.2605], ["H", 0.3333, 0.5, 0.2605], ["H", 0.5, 0.8333, 0.2605], ["H", 0.5, 0.3333, 0.2605], ["H", 0.6667, 0.6667, 0.2605], ["H", 0.8333, 0.0, 0.2605], ["H", 0.6667, 0.1667, 0.2605], ["H", 0.8333, 0.5, 0.2605], ["H", 0.0, 0.8333, 0.2605], ["H", 0.0, 0.3333, 0.2605], ["O", 0.1248, 0.4567, 0.8166], ["O", 0.3809, 0.4259, 0.8756], ["O", 0.7427, 0.1785, 0.7619], ["O", 0.1709, 0.85, 0.9663], ["Sr", 0.7662, 0.4788, 0.8823], ["Be", 0.3318, 0.9958, 0.9507], ["O", 0.1856, 0.3375, 0.6446], ["O", 0.9738, 0.5095, 0.961], ["O", 0.8125, 0.1127, 0.8713], ["O", 0.3003, 0.9874, 0.6898], ["O", 0.8339, 0.6529, 0.6427], ["Be", 0.2435, 0.1982, 0.7592], ["Be", 0.0923, 0.5495, 0.7325], ["O", 0.6725, 0.3517, 0.9629], ["Sr", 0.452, 0.7107, 0.7489], ["Be", 0.1171, 0.524, 0.8441], ["O", 0.6029, 0.4753, 0.7874], ["Be", 0.8128, 0.3478, 0.9486], ["Sr", 0.9989, 0.3064, 0.776], ["Be", 0.552, 0.8177, 0.8154], ["O", 0.3392, 0.174, 0.8683], ["O", 0.2568, 0.5906, 0.8656], ["O", 0.3762, 0.0021, 0.824], ["O", 0.3677, 0.4942, 0.6894], ["Be", 0.5735, 0.9509, 0.9469], ["Be", 0.0094, 0.0387, 0.8341], ["Be", 0.1425, 0.6091, 0.8853], ["Be", 0.7624, 0.0319, 0.8414], ["O", 0.7419, 0.6404, 0.836], ["O", 0.4016, 0.8745, 0.8673], ["O", 0.1711, 0.6252, 0.918], ["O", 0.6702, 0.9364, 0.7297], ["Be", 0.0693, 0.6522, 0.938], ["Be", 0.4739, 0.4872, 0.774], ["O", 0.7755, 0.6584, 0.7349], ["O", 0.1854, 0.8762, 0.6405], ["O", 0.8258, 0.52, 0.6907], ["Be", 0.1359, 0.7202, 0.7634], ["Sr", 0.9609, 0.3294, 0.6803], ["Sr", 0.1522, 0.1163, 0.6825], ["Be", 0.5178, 0.0127, 0.8469], ["Be", 0.1806, 0.0523, 0.8609], ["O", 0.189, 0.6067, 0.7651], ["O", 0.1684, 0.2964, 0.964], ["O", 0.2862, 0.2449, 0.7269], ["O", 0.5274, 0.359, 0.6917], ["O", 0.4704, 0.4408, 0.9637], ["O", 0.6923, 0.8539, 0.6451], ["O", 0.0243, 0.6634, 0.7374], ["Be", 0.5114, 0.5215, 0.9012], ["O", 0.5046, 0.5006, 0.7403], ["Be", 0.2943, 0.5859, 0.6825], ["Be", 0.9965, 0.0028, 0.765], ["Sr", 0.0904, 0.7364, 0.6832], ["O", 0.4693, 0.9987, 0.6418], ["Sr", 0.9944, 0.7491, 0.8242], ["Be", 0.8649, 0.7999, 0.7493], ["O", 0.6641, 0.6446, 0.8898], ["O", 0.6342, 0.8061, 0.7884], ["Be", 0.9515, 0.1247, 0.8845], ["O", 0.5442, 0.7334, 0.8468], ["Be", 0.2957, 0.9179, 0.8531], ["Be", 0.091, 0.1567, 0.938], ["Be", 0.6374, 0.0145, 0.7563], ["O", 0.411, 0.5952, 0.9143], ["O", 0.9696, 0.5015, 0.6436], ["Be", 0.6463, 0.678, 0.857], ["Be", 0.3514, 0.2816, 0.8949], ["Be", 0.3086, 0.6246, 0.9326], ["O", 0.8067, 0.2888, 0.9152], ["Sr", 0.7736, 0.8378, 0.9235], ["Sr", 0.5834, 0.2129, 0.7947], ["O", 0.3373, 0.1554, 0.7792], ["O", 0.8302, 0.207, 0.9637], ["Be", 0.8566, 0.569, 0.7269], ["Be", 0.4967, 0.2252, 0.8604], ["Be", 0.8236, 0.5054, 0.6551], ["Be", 0.4577, 0.9744, 0.8982], ["O", 0.8574, 0.9851, 0.8236], ["O", 0.9511, 0.1275, 0.9192], ["Be", 0.3961, 0.7338, 0.8499], ["O", 0.8255, 0.1431, 0.6418], ["O", 0.528, 0.3813, 0.9127], ["Be", 0.4116, 0.396, 0.7136], ["Be", 0.8259, 0.9837, 0.7184], ["Sr", 0.665, 0.6451, 0.6816], ["Be", 0.8521, 0.0096, 0.6543], ["O", 0.6666, 0.3588, 0.6425], ["O", 0.1944, 0.6001, 0.703], ["O", 0.3623, 0.1767, 0.643], ["O", 0.238, 0.219, 0.9207], ["O", 0.5869, 0.3546, 0.8395], ["Be", 0.1708, 0.8723, 0.9033], ["Be", 0.3439, 0.4648, 0.6547], ["Be", 0.7856, 0.2945, 0.7351], ["O", 0.1962, 0.8488, 0.7856], ["Be", 0.311, 0.2875, 0.9508], ["O", 0.908, 0.8516, 0.7819], ["Sr", 0.4369, 0.1249, 0.729], ["O", 0.4751, 0.9929, 0.9656], ["O", 0.6018, 0.9955, 0.9144], ["Be", 0.8688, 0.1997, 0.9309], ["O", 0.4866, 0.4702, 0.6417], ["O", 0.3407, 0.1536, 0.9655], ["O", 0.1577, 0.8913, 0.869], ["O", 0.6482, 0.8734, 0.9633], ["O", 0.0296, 0.7674, 0.9212], ["O", 0.6976, 0.2316, 0.7039], ["Be", 0.259, 0.5745, 0.7963], ["Be", 0.3614, 0.8788, 0.7946], ["Be", 0.6423, 0.4968, 0.8207], ["O", 0.3251, 0.9606, 0.9169], ["O", 0.9604, 0.3891, 0.7312], ["O", 0.5715, 0.1394, 0.8726], ["Sr", 0.2928, 0.323, 0.8272], ["O", 0.0551, 0.0969, 0.866], ["O", 0.0187, 0.9936, 0.9612], ["O", 0.0965, 0.1555, 0.7736], ["Be", 0.6551, 0.5118, 0.7512], ["O", 0.1408, 0.0262, 0.8239], ["Be", 0.2523, 0.0185, 0.8006], ["O", 0.3533, 0.4997, 0.7876], ["Be", 0.509, 0.3295, 0.6567], ["O", 0.3308, 0.6677, 0.9646], ["Be", 0.017, 0.8327, 0.9524], ["Be", 0.7863, 0.8656, 0.7986], ["Be", 0.3399, 0.5355, 0.8846], ["Be", 0.5614, 0.3852, 0.9454], ["O", 0.9849, 0.9996, 0.6416], ["O", 0.3339, 0.6283, 0.647], ["Be", 0.7025, 0.14, 0.8926], ["O", 0.475, 0.954, 0.7672], ["O", 0.8554, 0.7107, 0.9639], ["O", 0.7167, 0.4085, 0.7403], ["Sr", 0.6188, 0.0095, 0.6798], ["Be", 0.6818, 0.3721, 0.7026], ["O", 0.8743, 0.0517, 0.6882], ["O", 0.6215, 0.9975, 0.8264], ["O", 0.0209, 0.5686, 0.8617], ["O", 0.3663, 0.7453, 0.8124], ["Be", 0.3327, 0.0031, 0.6559], ["O", 0.9378, 0.9492, 0.7331]]}, "structure_after_r2scan": {"lattice_angstrom": [[9.228, 5.328, 0.0], [-9.228, 5.328, 0.0], [0.0, 0.0, 45.183]], "sites_fractional": [["Si", 0.9962, 0.5003, 0.6074], ["Si", 0.1693, 0.84, 0.6056], ["Si", 0.9988, 0.9985, 0.6058], ["Si", 0.1679, 0.3305, 0.6079], ["Si", 0.3336, 0.6609, 0.6098], ["Si", 0.338, 0.1673, 0.6059], ["Si", 0.5006, 0.4957, 0.6049], ["Si", 0.6706, 0.8359, 0.6083], ["Si", 0.4951, 0.9986, 0.6061], ["Si", 0.6678, 0.3357, 0.6056], ["Si", 0.8351, 0.6663, 0.6064], ["Si", 0.831, 0.1625, 0.606], ["C", 0.1684, 0.6669, 0.5951], ["C", 0.3343, 0.002, 0.5907], ["C", 0.1686, 0.1659, 0.5934], ["C", 0.3332, 0.4981, 0.5931], ["C", 0.4994, 0.8304, 0.5949], ["C", 0.5014, 0.3324, 0.5913], ["C", 0.667, 0.6669, 0.5937], ["C", 0.8328, 0.9986, 0.5915], ["C", 0.6656, 0.1664, 0.5932], ["C", 0.8336, 0.5002, 0.5916], ["C", 0.9993, 0.8325, 0.5923], ["C", 0.0009, 0.3334, 0.5943], ["Si", 0.1674, 0.6665, 0.5518], ["Si", 0.3335, 0.0007, 0.5501], ["Si", 0.1672, 0.1666, 0.5511], ["Si", 0.3329, 0.4999, 0.5511], ["Si", 0.4996, 0.8321, 0.5518], ["Si", 0.5001, 0.3327, 0.5502], ["Si", 0.6669, 0.6672, 0.5512], ["Si", 0.8327, 0.9992, 0.5506], ["Si", 0.6663, 0.1666, 0.551], ["Si", 0.8334, 0.5, 0.5505], ["Si", 0.9996, 0.833, 0.5507], ["Si", 0.0004, 0.3334, 0.5515], ["C", 0.1667, 0.5, 0.537], ["C", 0.3333, 0.8333, 0.537], ["C", 0.1667, 1.0, 0.537], ["C", 0.3333, 0.3333, 0.537], ["C", 0.5, 0.6667, 0.537], ["C", 0.5, 0.1667, 0.537], ["C", 0.6667, 0.5, 0.537], ["C", 0.8333, 0.8333, 0.537], ["C", 0.6667, 1.0, 0.537], ["C", 0.8333, 0.3333, 0.537], ["C", 0.0, 0.6667, 0.537], ["C", 0.0, 0.1667, 0.537], ["Si", 0.1667, 0.5, 0.4951], ["Si", 0.3333, 0.8333, 0.4951], ["Si", 0.1667, 1.0, 0.4951], ["Si", 0.3333, 0.3333, 0.4951], ["Si", 0.5, 0.6667, 0.4951], ["Si", 0.5, 0.1667, 0.4951], ["Si", 0.6667, 0.5, 0.4951], ["Si", 0.8333, 0.8333, 0.4951], ["Si", 0.6667, 1.0, 0.4951], ["Si", 0.8333, 0.3333, 0.4951], ["Si", 0.0, 0.6667, 0.4951], ["Si", 0.0, 0.1667, 0.4951], ["C", 0.1667, 0.6667, 0.4811], ["C", 0.3333, 0.0, 0.4811], ["C", 0.1667, 0.1667, 0.4811], ["C", 0.3333, 0.5, 0.4811], ["C", 0.5, 0.8333, 0.4811], ["C", 0.5, 0.3333, 0.4811], ["C", 0.6667, 0.6667, 0.4811], ["C", 0.8333, 0.0, 0.4811], ["C", 0.6667, 0.1667, 0.4811], ["C", 0.8333, 0.5, 0.4811], ["C", 0.0, 0.8333, 0.4811], ["C", 0.0, 0.3333, 0.4811], ["Si", 0.1667, 0.6667, 0.4393], ["Si", 0.3333, 0.0, 0.4393], ["Si", 0.1667, 0.1667, 0.4393], ["Si", 0.3333, 0.5, 0.4393], ["Si", 0.5, 0.8333, 0.4393], ["Si", 0.5, 0.3333, 0.4393], ["Si", 0.6667, 0.6667, 0.4393], ["Si", 0.8333, 0.0, 0.4393], ["Si", 0.6667, 0.1667, 0.4393], ["Si", 0.8333, 0.5, 0.4393], ["Si", 0.0, 0.8333, 0.4393], ["Si", 0.0, 0.3333, 0.4393], ["C", 1.0, 0.5, 0.4255], ["C", 0.1667, 0.8333, 0.4255], ["C", 0.0, 0.0, 0.4255], ["C", 0.1667, 0.3333, 0.4255], ["C", 0.3333, 0.6667, 0.4255], ["C", 0.3333, 0.1667, 0.4255], ["C", 0.5, 0.5, 0.4255], ["C", 0.6667, 0.8333, 0.4255], ["C", 0.5, 1.0, 0.4255], ["C", 0.6667, 0.3333, 0.4255], ["C", 0.8333, 0.6667, 0.4255], ["C", 0.8333, 0.1667, 0.4255], ["Si", 1.0, 0.5, 0.3836], ["Si", 0.1667, 0.8333, 0.3836], ["Si", 0.0, 0.0, 0.3836], ["Si", 0.1667, 0.3333, 0.3836], ["Si", 0.3333, 0.6667, 0.3836], ["Si", 0.3333, 0.1667, 0.3836], ["Si", 0.5, 0.5, 0.3836], ["Si", 0.6667, 0.8333, 0.3836], ["Si", 0.5, 1.0, 0.3836], ["Si", 0.6667, 0.3333, 0.3836], ["Si", 0.8333, 0.6667, 0.3836], ["Si", 0.8333, 0.1667, 0.3836], ["C", 0.1667, 0.6667, 0.3697], ["C", 0.3333, 0.0, 0.3697], ["C", 0.1667, 0.1667, 0.3697], ["C", 0.3333, 0.5, 0.3697], ["C", 0.5, 0.8333, 0.3697], ["C", 0.5, 0.3333, 0.3697], ["C", 0.6667, 0.6667, 0.3697], ["C", 0.8333, 0.0, 0.3697], ["C", 0.6667, 0.1667, 0.3697], ["C", 0.8333, 0.5, 0.3697], ["C", 0.0, 0.8333, 0.3697], ["C", 0.0, 0.3333, 0.3697], ["H", 0.1667, 0.6667, 0.346], ["H", 0.3333, 0.0, 0.346], ["H", 0.1667, 0.1667, 0.346], ["H", 0.3333, 0.5, 0.346], ["H", 0.5, 0.8333, 0.346], ["H", 0.5, 0.3333, 0.346], ["H", 0.6667, 0.6667, 0.346], ["H", 0.8333, 0.0, 0.346], ["H", 0.6667, 0.1667, 0.346], ["H", 0.8333, 0.5, 0.346], ["H", 0.0, 0.8333, 0.346], ["H", 0.0, 0.3333, 0.346], ["Si", 0.997, 0.5047, 0.9982], ["Si", 0.1677, 0.835, 0.0025], ["Si", 0.004, 0.0002, 0.9984], ["Si", 0.165, 0.3276, 0.9996], ["Si", 0.3316, 0.6655, 0.9996], ["Si", 0.3345, 0.163, 0.0017], ["Si", 0.4932, 0.4911, 0.9991], ["Si", 0.6607, 0.8401, 0.9986], ["Si", 0.4954, 0.9986, 0.0019], ["Si", 0.6656, 0.3365, 0.0004], ["Si", 0.834, 0.6739, 0.999], ["Si", 0.8336, 0.1731, 0.9996], ["C", 0.1644, 0.6656, 0.0135], ["C", 0.3327, 0.9993, 0.016], ["C", 0.1667, 0.1642, 0.0143], ["C", 0.3307, 0.497, 0.013], ["C", 0.4965, 0.833, 0.0147], ["C", 0.4999, 0.3319, 0.0148], ["C", 0.6613, 0.6674, 0.0108], ["C", 0.8354, 0.0035, 0.0117], ["C", 0.6655, 0.1681, 0.0136], ["C", 0.8319, 0.5037, 0.0133], ["C", 0.9997, 0.8352, 0.0147], ["C", 0.0014, 0.3377, 0.0125], ["Si", 0.1657, 0.6656, 0.0555], ["Si", 0.3332, 0.9999, 0.0568], ["Si", 0.1663, 0.1656, 0.0558], ["Si", 0.3329, 0.4992, 0.0552], ["Si", 0.4993, 0.8328, 0.0559], ["Si", 0.5002, 0.3331, 0.0561], ["Si", 0.6651, 0.6666, 0.0546], ["Si", 0.8342, 0.0008, 0.0548], ["Si", 0.6665, 0.167, 0.0557], ["Si", 0.8334, 0.501, 0.0553], ["Si", 0.9998, 0.8339, 0.0559], ["Si", 0.0007, 0.3347, 0.0551], ["C", 0.1667, 0.5, 0.0695], ["C", 0.3333, 0.8333, 0.0695], ["C", 0.1667, 1.0, 0.0695], ["C", 0.3333, 0.3333, 0.0695], ["C", 0.5, 0.6667, 0.0695], ["C", 0.5, 0.1667, 0.0695], ["C", 0.6667, 0.5, 0.0695], ["C", 0.8333, 0.8333, 0.0695], ["C", 0.6667, 1.0, 0.0695], ["C", 0.8333, 0.3333, 0.0695], ["C", 0.0, 0.6667, 0.0695], ["C", 0.0, 0.1667, 0.0695], ["Si", 0.1667, 0.5, 0.1115], ["Si", 0.3333, 0.8333, 0.1115], ["Si", 0.1667, 1.0, 0.1115], ["Si", 0.3333, 0.3333, 0.1115], ["Si", 0.5, 0.6667, 0.1115], ["Si", 0.5, 0.1667, 0.1115], ["Si", 0.6667, 0.5, 0.1115], ["Si", 0.8333, 0.8333, 0.1115], ["Si", 0.6667, 1.0, 0.1115], ["Si", 0.8333, 0.3333, 0.1115], ["Si", 0.0, 0.6667, 0.1115], ["Si", 0.0, 0.1667, 0.1115], ["C", 0.1667, 0.6667, 0.1254], ["C", 0.3333, 0.0, 0.1254], ["C", 0.1667, 0.1667, 0.1254], ["C", 0.3333, 0.5, 0.1254], ["C", 0.5, 0.8333, 0.1254], ["C", 0.5, 0.3333, 0.1254], ["C", 0.6667, 0.6667, 0.1254], ["C", 0.8333, 0.0, 0.1254], ["C", 0.6667, 0.1667, 0.1254], ["C", 0.8333, 0.5, 0.1254], ["C", 0.0, 0.8333, 0.1254], ["C", 0.0, 0.3333, 0.1254], ["Si", 0.1667, 0.6667, 0.1672], ["Si", 0.3333, 0.0, 0.1672], ["Si", 0.1667, 0.1667, 0.1672], ["Si", 0.3333, 0.5, 0.1672], ["Si", 0.5, 0.8333, 0.1672], ["Si", 0.5, 0.3333, 0.1672], ["Si", 0.6667, 0.6667, 0.1672], ["Si", 0.8333, 0.0, 0.1672], ["Si", 0.6667, 0.1667, 0.1672], ["Si", 0.8333, 0.5, 0.1672], ["Si", 0.0, 0.8333, 0.1672], ["Si", 0.0, 0.3333, 0.1672], ["C", 1.0, 0.5, 0.181], ["C", 0.1667, 0.8333, 0.181], ["C", 0.0, 0.0, 0.181], ["C", 0.1667, 0.3333, 0.181], ["C", 0.3333, 0.6667, 0.181], ["C", 0.3333, 0.1667, 0.181], ["C", 0.5, 0.5, 0.181], ["C", 0.6667, 0.8333, 0.181], ["C", 0.5, 1.0, 0.181], ["C", 0.6667, 0.3333, 0.181], ["C", 0.8333, 0.6667, 0.181], ["C", 0.8333, 0.1667, 0.181], ["Si", 1.0, 0.5, 0.2229], ["Si", 0.1667, 0.8333, 0.2229], ["Si", 0.0, 0.0, 0.2229], ["Si", 0.1667, 0.3333, 0.2229], ["Si", 0.3333, 0.6667, 0.2229], ["Si", 0.3333, 0.1667, 0.2229], ["Si", 0.5, 0.5, 0.2229], ["Si", 0.6667, 0.8333, 0.2229], ["Si", 0.5, 1.0, 0.2229], ["Si", 0.6667, 0.3333, 0.2229], ["Si", 0.8333, 0.6667, 0.2229], ["Si", 0.8333, 0.1667, 0.2229], ["C", 0.1667, 0.6667, 0.2369], ["C", 0.3333, 0.0, 0.2369], ["C", 0.1667, 0.1667, 0.2369], ["C", 0.3333, 0.5, 0.2369], ["C", 0.5, 0.8333, 0.2369], ["C", 0.5, 0.3333, 0.2369], ["C", 0.6667, 0.6667, 0.2369], ["C", 0.8333, 0.0, 0.2369], ["C", 0.6667, 0.1667, 0.2369], ["C", 0.8333, 0.5, 0.2369], ["C", 0.0, 0.8333, 0.2369], ["C", 0.0, 0.3333, 0.2369], ["H", 0.1667, 0.6667, 0.2605], ["H", 0.3333, 0.0, 0.2605], ["H", 0.1667, 0.1667, 0.2605], ["H", 0.3333, 0.5, 0.2605], ["H", 0.5, 0.8333, 0.2605], ["H", 0.5, 0.3333, 0.2605], ["H", 0.6667, 0.6667, 0.2605], ["H", 0.8333, 0.0, 0.2605], ["H", 0.6667, 0.1667, 0.2605], ["H", 0.8333, 0.5, 0.2605], ["H", 0.0, 0.8333, 0.2605], ["H", 0.0, 0.3333, 0.2605], ["O", 0.1278, 0.453, 0.8166], ["O", 0.3871, 0.4272, 0.8751], ["O", 0.7427, 0.1736, 0.7611], ["O", 0.1727, 0.8501, 0.9661], ["Sr", 0.771, 0.4848, 0.8831], ["Be", 0.3348, 0.9971, 0.9508], ["O", 0.1874, 0.338, 0.6447], ["O", 0.9754, 0.5083, 0.961], ["O", 0.8148, 0.1117, 0.8714], ["O", 0.3042, 0.9852, 0.6896], ["O", 0.8352, 0.6522, 0.6426], ["Be", 0.2457, 0.1971, 0.7591], ["Be", 0.0944, 0.5467, 0.7324], ["O", 0.673, 0.3494, 0.9629], ["Sr", 0.4504, 0.7056, 0.748], ["Be", 0.1194, 0.5201, 0.8441], ["O", 0.6079, 0.4739, 0.7875], ["Be", 0.8131, 0.3452, 0.9489], ["Sr", 0.9979, 0.3038, 0.7761], ["Be", 0.5541, 0.8171, 0.8152], ["O", 0.3427, 0.1746, 0.8684], ["O", 0.2585, 0.5871, 0.8656], ["O", 0.3781, 0.9997, 0.8242], ["O", 0.3735, 0.4979, 0.6893], ["Be", 0.5751, 0.9502, 0.9472], ["Be", 0.0114, 0.0374, 0.8344], ["Be", 0.1443, 0.6069, 0.885], ["Be", 0.7641, 0.0298, 0.8416], ["O", 0.7422, 0.6378, 0.8364], ["O", 0.4036, 0.8722, 0.8674], ["O", 0.172, 0.6242, 0.9177], ["O", 0.6679, 0.9296, 0.7292], ["Be", 0.0707, 0.6505, 0.9381], ["Be", 0.4779, 0.4855, 0.7742], ["O", 0.7778, 0.6568, 0.7348], ["O", 0.1853, 0.8764, 0.6406], ["O", 0.8264, 0.5187, 0.6905], ["Be", 0.1377, 0.7181, 0.7634], ["Sr", 0.9628, 0.3252, 0.6797], ["Sr", 0.153, 0.1119, 0.682], ["Be", 0.52, 0.0103, 0.8471], ["Be", 0.1843, 0.0522, 0.8611], ["O", 0.1896, 0.6032, 0.7653], ["O", 0.1689, 0.2973, 0.9639], ["O", 0.2869, 0.2428, 0.7266], ["O", 0.5289, 0.3574, 0.6916], ["O", 0.4715, 0.4405, 0.9635], ["O", 0.6927, 0.8528, 0.6449], ["O", 0.0261, 0.6595, 0.7373], ["Be", 0.5148, 0.5228, 0.9017], ["O", 0.5072, 0.4974, 0.7404], ["Be", 0.2986, 0.588, 0.6824], ["Be", 0.9973, 0.0013, 0.7653], ["Sr", 0.0915, 0.7329, 0.6826], ["O", 0.4697, 0.9963, 0.6415], ["Sr", 0.9951, 0.7485, 0.8241], ["Be", 0.8629, 0.7985, 0.7495], ["O", 0.6668, 0.6476, 0.8902], ["O", 0.6366, 0.8079, 0.788], ["Be", 0.9551, 0.1267, 0.8845], ["O", 0.547, 0.7338, 0.8467], ["Be", 0.2983, 0.9163, 0.8533], ["Be", 0.0955, 0.1615, 0.938], ["Be", 0.6371, 0.0083, 0.7562], ["O", 0.4089, 0.5896, 0.9146], ["O", 0.9701, 0.4997, 0.6435], ["Be", 0.6478, 0.6781, 0.8572], ["Be", 0.3562, 0.2836, 0.8948], ["Be", 0.3083, 0.6224, 0.9328], ["O", 0.8093, 0.2881, 0.9153], ["Sr", 0.7791, 0.8408, 0.9243], ["Sr", 0.5862, 0.2087, 0.7948], ["O", 0.3392, 0.1535, 0.7791], ["O", 0.8315, 0.2061, 0.9637], ["Be", 0.8588, 0.5678, 0.7267], ["Be", 0.5004, 0.2241, 0.8608], ["Be", 0.8246, 0.5043, 0.6548], ["Be", 0.4606, 0.9744, 0.8984], ["O", 0.8581, 0.9803, 0.8243], ["O", 0.9568, 0.132, 0.919], ["Be", 0.3981, 0.7314, 0.85], ["O", 0.824, 0.1411, 0.6418], ["O", 0.533, 0.3828, 0.9127], ["Be", 0.414, 0.3938, 0.7135], ["Be", 0.8256, 0.9814, 0.7183], ["Sr", 0.6665, 0.6441, 0.6808], ["Be", 0.8512, 0.0084, 0.6541], ["O", 0.6675, 0.3592, 0.6422], ["O", 0.2002, 0.602, 0.7034], ["O", 0.3639, 0.1754, 0.6429], ["O", 0.2426, 0.2248, 0.9205], ["O", 0.5914, 0.3522, 0.8396], ["Be", 0.1737, 0.8723, 0.9035], ["Be", 0.3458, 0.4656, 0.6546], ["Be", 0.7874, 0.2908, 0.7345], ["O", 0.1971, 0.8466, 0.7857], ["Be", 0.3127, 0.29, 0.951], ["O", 0.9087, 0.8499, 0.7821], ["Sr", 0.439, 0.1238, 0.7288], ["O", 0.4772, 0.9935, 0.9655], ["O", 0.604, 0.9938, 0.9145], ["Be", 0.8737, 0.2021, 0.9312], ["O", 0.4875, 0.47, 0.6416], ["O", 0.3424, 0.1546, 0.9652], ["O", 0.1606, 0.8909, 0.8692], ["O", 0.6498, 0.8726, 0.9632], ["O", 0.0316, 0.767, 0.9211], ["O", 0.6992, 0.2297, 0.7033], ["Be", 0.2614, 0.5723, 0.7963], ["Be", 0.3618, 0.8752, 0.7947], ["Be", 0.6449, 0.4937, 0.8209], ["O", 0.3281, 0.9618, 0.9169], ["O", 0.9633, 0.3856, 0.7308], ["O", 0.5726, 0.1361, 0.873], ["Sr", 0.2923, 0.32, 0.827], ["O", 0.0593, 0.0996, 0.8659], ["O", 0.0199, 0.9927, 0.9611], ["O", 0.0985, 0.1544, 0.7737], ["Be", 0.6582, 0.5092, 0.7512], ["O", 0.1428, 0.0253, 0.8241], ["Be", 0.2542, 0.0168, 0.8006], ["O", 0.358, 0.4999, 0.7876], ["Be", 0.5102, 0.3284, 0.6565], ["O", 0.3312, 0.6677, 0.9645], ["Be", 0.0192, 0.8319, 0.9526], ["Be", 0.7866, 0.8619, 0.7991], ["Be", 0.3394, 0.5306, 0.8849], ["Be", 0.5615, 0.3821, 0.9457], ["O", 0.9854, 0.0011, 0.6415], ["O", 0.3348, 0.6281, 0.6467], ["Be", 0.7052, 0.1388, 0.8928], ["O", 0.475, 0.9497, 0.7673], ["O", 0.8574, 0.7089, 0.9636], ["O", 0.7202, 0.4066, 0.74], ["Sr", 0.6167, 0.0044, 0.6796], ["Be", 0.6836, 0.3703, 0.7024], ["O", 0.8738, 0.0484, 0.6881], ["O", 0.6242, 0.9976, 0.8263], ["O", 0.0235, 0.5669, 0.8613], ["O", 0.367, 0.7427, 0.8125], ["Be", 0.3341, 0.0018, 0.6556], ["O", 0.9376, 0.9483, 0.7334]]}, "definitions": "The barrier for holes is the channel's valence edge less the insulator's, and that for electrons is the insulator's conduction edge less the channel's. By our own rule, the glass's valence edge passes over one filled level for every 20 anions, which in oxides usually puts it 0.2 to 0.7 eV under the highest, and with nitrogen can put it further. Its conduction edge passes over up to as many empty levels that are spread over fewer than ten atoms.", "run_times": ["r²SCAN and HSE06 on the channel's crystal (8 atoms): 8 s on 16 vCPUs (Intel Xeon).", "melt, quench and vibrations of the glass with PET-MAD, 6 runs (140 atoms): 1,829 to 1,855 s each on 4 vCPUs (Intel Xeon).", "r²SCAN relaxation of the glass in the DFT code, 6 runs (140 atoms): 88 to 543 s each on 16 vCPUs (AMD EPYC, Intel Xeon).", "levels of the glass in the DFT code, once with HSE06 and twice with dielectric-dependent PBE0, 6 runs (140 atoms): 239 to 446 s each on 16 vCPUs (AMD EPYC, Intel Xeon).", "melt and quench of the insulator on the channel with PET-MAD, 10 runs (310 atoms): 665 to 1,106 s each on 16 vCPUs (AMD EPYC, Intel Xeon).", "r²SCAN relaxation of the stack in the DFT code, 10 runs (406 atoms): 193 to 436 s each on 16 vCPUs (AMD EPYC, Intel Xeon)."]}